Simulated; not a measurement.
{"material": "amorphous Si₄₄Ge₁₆Se₂₆Te₁₄", "family": "selector and phase-change alloys", "design": {"base": "Si", "second": "Ge", "second_percent": 16, "third": "Se", "third_percent": 26, "fourth": "Te", "fourth_percent": 14}, "nominal_atomic_percent": {"Ge": 16.0, "Se": 26.0, "Si": 44.0, "Te": 14.0}, "method": "One cell of this glass, which learned potentials quenched from the melt and DFT then relaxed. One cell's values scatter about the glass's. The melts were cooled under a load, which was chosen to bring six trial glasses near their measured densities. So fast a quench leaves more disorder than a real glass has, and the composition may really crystallise or unmix. VASP then calculated the cells in r²SCAN+rVV10 at one k-point, without spin. A cell counts as relaxed if no force is over 0.15 eV/Å. A learned potential proposes how the ions follow a strain or a field, and directions in which it slides are pinned. That can leave one cell's modulus a fifth too high. The moduli are Voigt's averages, an upper bound. Neighbours are counted within 0.4 Å of the sum of their covalent radii but not across four-membered rings, and their means are over the atoms. The mean bond length averages each kind of bond's median. The formation energy is from the elements' crystals and molecules, whose runs had their own cutoff and k-meshes, with no correction. The electrons' responses are plain r²SCAN's. The spectrum is of independent electrons on a finer mesh, with the empty bands raised by HSE06's shift. Tauc's line is fitted where α is 100,000 to 400,000 per cm. The index is at 1550 nm, from that spectrum alone. The index leaves out the defects' absorption, below the Tauc gap or under 0.25 eV in r²SCAN. A nearly gapless cell's index can be a fifth from the others'.", "check_against_measurements": {"summary": "Against measurements on chalcogenide films and glasses, this method's mean error, and its root-mean-square error in a change, were: density 3% low and 4% (32 cases, and 1 with no value); Young's modulus 14% low and 20% (32 cases); index 7% high and 11% (18 cases); dielectric constant κ 4% high and 24% (8 cases, and 2 with no value); Tauc gap 22% low and 29% (27 cases). Over amorphous materials of all sorts, they were 1% high and 2% for 50 bond lengths, and 1% high and 13% for 53 coordination numbers. Between like materials the Tauc gap did no better than predicting no change. There were too few cases to judge dielectric constant κ. No formation energy or thermal conductivity was compared.", "properties": {"density": {"bar": "met", "least_change_taken_as_resolved": "10%"}, "Young's modulus": {"bar": "missed, with an error in a change of 20%, against a bar of 13% and 44% for predicting no change", "least_change_taken_as_resolved": "22%"}, "refractive index": {"bar": "missed, with an error in a change of 11%, against a bar of 3.5% and 22% for predicting no change", "least_change_taken_as_resolved": "13%"}, "mean bond length": {"bar": "missed, with an error in a change of 2.7% among films, against a bar of 2% and 22% for predicting no change", "least_change_taken_as_resolved": "4%"}, "mean coordination number": {"bar": "missed, with an error in a change of 13% (15% among films), against a bar of 10% and 69% for predicting no change", "least_change_taken_as_resolved": "17%"}}, "failed": {"Tauc gap, between like materials": "an error in a change of 29%, against a bar of 9% and 24% for predicting no change"}}, "atoms_in_the_cell": {"Ge": 16, "Se": 26, "Si": 44, "Te": 14}, "density_g_per_cm3": 3.929, "youngs_modulus_gpa": 47.467, "mean_coordination": 3.22, "mean_bond_length_angstrom": 2.405, "formation_energy_ev_per_atom": -0.063, "bulk_modulus_gpa": 30.066, "shear_modulus_gpa": 19.188, "failures": [], "structure_from_the_learned_potential": {"cubic_cell_side_angstrom": 13.833, "positions_angstrom": {"Ge": [[9.774, 6.705, 11.422], [8.351, 7.859, 9.762], [3.403, 11.519, 2.617], [3.113, 11.471, 5.032], [4.167, 7.843, 11.691], [12.092, 2.876, 4.461], [2.961, 8.186, 9.449], [0.564, 13.746, 3.416], [6.37, 0.822, 10.712], [2.442, 5.15, 1.932], [7.981, 11.976, 5.026], [5.127, 2.024, 12.436], [0.744, 9.789, 7.915], [12.585, 4.301, 1.476], [3.093, 12.601, 10.204], [1.1, 6.643, 3.717]], "Se": [[1.305, 6.423, 6.204], [7.658, 8.875, 13.165], [13.634, 5.979, 0.125], [5.135, 0.494, 4.565], [5.447, 12.525, 11.628], [4.15, 10.339, 8.922], [8.314, 4.659, 8.394], [12.238, 4.603, 7.427], [4.323, 3.93, 3.013], [8.807, 8.832, 2.851], [12.108, 5.153, 3.666], [9.642, 7.39, 6.034], [12.63, 9.055, 6.528], [2.183, 2.875, 5.637], [0.719, 8.842, 10.076], [13.218, 11.123, 13.812], [10.148, 6.393, 1.026], [9.064, 2.928, 13.798], [7.089, 5.205, 11.898], [5.887, 0.807, 0.566], [12.265, 0.952, 13.374], [0.662, 12.112, 8.769], [0.885, 3.065, 1.985], [11.525, 8.278, 11.774], [6.931, 6.324, 1.621], [6.047, 7.094, 6.582]], "Si": [[8.084, 6.8, 7.623], [10.354, 10.388, 2.233], [7.601, 1.215, 7.197], [8.844, 3.149, 6.748], [12.087, 13.395, 2.891], [0.881, 12.214, 5.197], [11.078, 2.391, 0.906], [10.264, 9.439, 6.857], [3.724, 9.219, 5.351], [11.815, 12.824, 0.676], [3.882, 0.027, 8.102], [6.511, 8.623, 11.223], [9.355, 9.873, 8.973], [12.655, 3.951, 9.558], [7.138, 10.159, 3.723], [6.024, 9.229, 5.656], [10.113, 11.566, 5.906], [6.008, 10.743, 10.278], [8.644, 13.543, 8.67], [2.089, 1.403, 7.474], [11.198, 2.737, 6.648], [8.442, 1.847, 3.467], [12.153, 0.738, 7.577], [11.402, 11.494, 4.012], [4.684, 12.754, 6.222], [7.597, 11.429, 8.719], [0.557, 2.179, 4.152], [7.335, 2.377, 1.44], [0.423, 13.614, 7.039], [2.404, 2.841, 9.398], [8.265, 6.61, 13.413], [7.365, 0.412, 4.981], [10.767, 1.496, 3.036], [5.646, 1.495, 8.503], [5.367, 4.32, 13.07], [13.334, 10.377, 4.654], [12.325, 9.4, 1.306], [11.882, 7.495, 0.024], [6.471, 11.275, 6.709], [10.675, 12.78, 7.881], [2.3, 9.523, 1.849], [2.433, 8.187, 6.998], [0.219, 8.918, 2.897], [5.96, 4.295, 1.478]], "Te": [[8.201, 4.14, 4.53], [12.807, 1.434, 9.919], [4.693, 3.829, 8.849], [10.887, 4.319, 11.258], [3.284, 5.584, 12.635], [1.101, 4.955, 9.88], [2.635, 9.583, 13.13], [5.81, 11.03, 1.752], [2.368, 13.629, 1.552], [11.302, 11.229, 9.834], [8.918, 0.789, 10.935], [2.602, 1.486, 11.626], [3.677, 7.824, 3.192], [9.412, 12.089, 0.589]]}}, "structure_relaxed_by_dft": {"cubic_cell_side_angstrom": 13.814, "positions_angstrom": {"Ge": [[9.674, 6.725, 11.402], [8.32, 7.9, 9.706], [3.387, 11.518, 2.642], [3.102, 11.402, 5.06], [4.157, 7.871, 11.499], [12.025, 2.872, 4.517], [2.911, 8.25, 9.267], [0.552, 13.617, 3.661], [6.38, 0.836, 10.739], [2.397, 4.858, 1.896], [8.008, 11.942, 5.004], [5.052, 2.081, 12.41], [0.584, 9.993, 7.721], [12.509, 4.245, 1.515], [3.068, 12.692, 10.143], [1.323, 6.645, 3.528]], "Se": [[1.44, 6.281, 5.951], [7.562, 8.888, 13.145], [13.602, 5.847, 0.099], [5.115, 0.475, 4.554], [5.674, 12.476, 11.733], [4.173, 10.418, 8.801], [8.231, 4.63, 8.417], [12.267, 4.656, 7.406], [4.359, 4.018, 3.16], [8.791, 8.799, 2.778], [12.096, 5.131, 3.691], [9.524, 7.319, 5.977], [12.566, 8.725, 6.255], [2.178, 2.885, 5.636], [0.673, 8.84, 9.862], [13.284, 11.105, 0.038], [10.131, 6.364, 0.987], [9.036, 2.923, 13.793], [6.956, 5.18, 11.936], [5.819, 0.817, 0.583], [12.29, 0.964, 13.392], [0.709, 12.506, 9.2], [0.765, 2.887, 2.051], [11.499, 8.223, 11.71], [6.967, 6.289, 1.688], [5.966, 7.065, 6.607]], "Si": [[8.015, 6.77, 7.608], [10.363, 10.321, 2.157], [7.584, 1.201, 7.176], [8.819, 3.14, 6.781], [12.089, 13.348, 2.939], [0.845, 12.005, 5.476], [11.023, 2.336, 0.946], [10.312, 9.331, 6.758], [3.731, 9.134, 5.298], [11.849, 12.809, 0.705], [3.879, 0.055, 8.071], [6.481, 8.679, 11.146], [9.398, 9.857, 8.865], [12.638, 4.065, 9.57], [7.159, 10.121, 3.719], [6.033, 9.184, 5.658], [10.161, 11.493, 5.856], [6.022, 10.806, 10.225], [8.674, 13.532, 8.618], [2.098, 1.449, 7.472], [11.165, 2.786, 6.718], [8.419, 1.821, 3.469], [12.173, 0.8, 7.608], [11.425, 11.39, 3.945], [4.685, 12.715, 6.227], [7.639, 11.429, 8.676], [0.488, 2.108, 4.282], [7.302, 2.357, 1.449], [0.476, 13.618, 7.225], [2.374, 2.844, 9.428], [8.181, 6.623, 13.393], [7.344, 0.389, 4.972], [10.73, 1.445, 3.081], [5.652, 1.482, 8.518], [5.215, 4.366, 13.14], [13.332, 10.227, 4.59], [12.335, 9.31, 1.235], [11.877, 7.406, 13.785], [6.483, 11.248, 6.7], [10.71, 12.781, 7.804], [2.357, 9.534, 1.706], [2.241, 8.225, 6.855], [0.308, 8.843, 2.764], [5.944, 4.281, 1.536]], "Te": [[8.171, 4.106, 4.547], [12.741, 1.554, 9.962], [4.681, 3.809, 8.899], [10.775, 4.356, 11.192], [3.277, 5.948, 13.097], [1.157, 5.014, 9.908], [2.804, 9.764, 12.962], [5.769, 10.921, 1.747], [2.339, 13.673, 1.738], [11.381, 11.203, 9.716], [8.966, 0.875, 10.838], [2.521, 1.481, 11.65], [3.779, 7.836, 3.048], [9.461, 12.055, 0.519]]}}, "run_times": ["melt and quench on a learned NEP in LAMMPS, and an anneal on PET-MAD-S 1.6, 6 runs (100 atoms): 1,273 to 1,711 s each on 4 vCPUs (AMD EPYC).", "r²SCAN+rVV10 relaxation in VASP, 6 runs (100 atoms): 334 to 1,014 s each on 16 vCPUs (AMD EPYC, Intel Xeon).", "r²SCAN response to a field in VASP, 4 runs (100 atoms): 1,322 to 2,443 s each on 16 vCPUs (AMD EPYC, Intel Xeon).", "r²SCAN+rVV10 force constants in VASP, 4 runs (100 atoms): 430 to 487 s each on 16 vCPUs (AMD EPYC, Intel Xeon).", "r²SCAN+rVV10 elastic constants in VASP, 6 runs (100 atoms): 536 to 1,418 s each on 16 vCPUs (AMD EPYC, Intel Xeon).", "HSE06 levels in VASP, 4 runs (100 atoms): 95 to 155 s each on 16 vCPUs (AMD EPYC).", "r²SCAN optical spectrum in VASP, 4 runs (100 atoms): 508 to 577 s each on 16 vCPUs (AMD EPYC)."]}